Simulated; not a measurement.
{"formula": "Mg7SiN6", "space_group": "Ibam", "property": "Bader charges", "method": {"name": "r²SCAN, with Bader's analysis of the density", "program": "our DFT code", "known_error": "In our tests on over 100 crystals, our DFT code's and VASP's mean charges of an element differed by 0.01 e in the median, and by about 0.3 e at most, in perchlorates, where our DFT code's match a calculation with all the electrons."}, "notes": ["A Bader charge is not an oxidation state: in a salt it's usually smaller, and in an alloy it also counts how the atoms share the space.", "Our own script averages the atoms' charges, and gives any maximum of the density on a bond between two like atoms of a non-metal or metalloid to those atoms.", "The remaining notes are on the crystal's structure and ground state.", "The gap in r²SCAN is typically 20 to 30% too narrow, by our tests."], "structure": {"cell": {"a": 5.448, "b": 10.198, "c": 11.398}, "sites": [["Mg", "4a", 0, 0, 0.25], ["Mg", "8j", 0.2174, 0.0427, 0], ["Mg", "16k", 0.1057, 0.2712, 0.1202], ["Si", "4b", 0.5, 0, 0.25], ["N", "8j", 0.1291, 0.8449, 0], ["N", "16k", 0.1938, 0.3945, 0.3279]], "relaxed_in": "r²SCAN", "starting_structure": "a calculated one from the Alexandria database"}, "values": {"mean_charges_e": {"Mg": 1.68, "Si": 3.13, "N": -2.49}, "mean_basin_volumes_Å3": {"Mg": 5.3, "Si": 3.2, "N": 19.7}}, "ground_state": {"method": "r²SCAN", "program": "our DFT code", "energy_above_hull_meV_per_atom": 83, "magnetic_order": "none"}, "run_times": {"this_property": ["Our DFT code, r²SCAN single point with Bader charges (28 atoms, 144 k-points): 11 s on 16 vCPUs (AMD EPYC)."]}}